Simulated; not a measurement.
{"formula": "Gd5O4(SeO3)2Br3", "space_group": "C2/m", "property": "lattice thermal conductivity", "of": {"temperature_K": 300}, "method": {"name": "the phonons' Boltzmann equation with three-phonon, four-phonon and isotope scattering but none by spins, and wave-like tunnelling between branches, on forces from r²SCAN", "program": "The DFT code, phono3py 4.13 and FourPhonon 1.3, with our own scripts for the force constants", "known_error": "In our test of r²SCAN near 300 K on 7 crystals with such strongly damped phonons, it was typically a factor of 1.4 from the measured value, and mostly too low. None of those was a metal or a magnet, or held hydrogen."}, "notes": ["The crystal is taken as perfectly ordered, and any mixing of its elements on one kind of site, as in a solid solution, would usually lower the conductivity, and greatly if their masses differ widely.", "The conductivity is a mean over directions, for the perfect lattice as it is at 0 K, whether or not that survives to this temperature.", "The force constants were fitted to the forces in 36 randomly displaced supercells, with Born charges found by perturbation theory with PBEsol, on the crystal as relaxed in that.", "The forces are those of the antiferromagnetic state that was calculated, at 0 K. Heat that the spins carry is left out, and so is their scattering of phonons. That scattering would lower the lattice's part, above all where the spins are disordered. In our test at 300 K, MnF₂, MnO and MnTe, and NiO and Fe₂O₃ with a U, came out at 0.7 to 1.4 times their measured conductivities, but Cr₂O₃ at 3.4 times.", "The strongest bonds set the cubic forces' share, which says little of a loosely held atom.", "The carriers' medians are weighted by the heat that each mode carries, and that of the free path needn't be the product of the other two. These medians follow whichever modes still carry the heat, so more scattering can raise them.", "The carriers' speed along a direction is only its part that way, and the figures that name no direction are of the mean.", "Branches are counted from the lowest at each wavevector.", "The phonons' mesh has 270 wavevectors, and a listed mode's share of the heat is that of all its equivalent wavevectors together. The modes nearest Γ also stand for the longer waves that the mesh misses, so their shares, and those of the lowest frequencies, depend on the mesh. The four-phonon rates are sampled at random, so the lifetime and share of a mode that is scattered mostly that way can be far off.", "Tunnelling between branches is in the conductivity, and is left out of the shares of the heat and of the medians.", "An element's sites are numbered in the order in which the structure lists them.", "The heat capacity and the diffusivity too are the vibrations' alone.", "Wavevectors q are in the reciprocal axes of the conventional cell.", "The remaining notes are on the crystal's structure and ground state.", "The gap in r²SCAN is typically 20 to 30% too narrow, by our tests.", "r²SCAN can choose the wrong magnetic order, or give one to a crystal that really has none."], "caution": "Some of these results are doubtful; see the notes after them.", "values": {"conductivity_W_per_m_K": 0.98, "conductivity_by_axis_W_per_m_K": {"a": 1.0, "b": 1.4, "c": 0.58}, "principal_conductivities_W_per_m_K": [0.49, 1.1, 1.4], "isotopically_pure_conductivity_W_per_m_K": 0.98, "conductivity_in_100_nm_grains_W_per_m_K": 0.9, "conductivity_by_axis_within_one_100_nm_grain_W_per_m_K": {"a": 0.96, "b": 1.3, "c": 0.47}, "frequency_below_which_heat_is_carried_in_100_nm_grains_cm-1": {"50%": 58, "90%": 463}, "percent_of_heat_by_the_lowest_three_branches_in_100_nm_grains": 42, "lattice_thermal_diffusivity_mm2_per_s": 0.49, "isochoric_heat_capacity_MJ_per_m3_K": 1.99, "heat_carriers": {"median_free_path_nm": 3.0, "median_speed_km_per_s": 2.0, "median_lifetime_ps": 1.7, "percent_of_heat_capacity_that_carries_half_the_heat": 1.4}, "heat_carriers_along_the_best_direction": {"median_speed_km_per_s": 1.8, "median_lifetime_ps": 1.1, "percent_of_heat_capacity_that_carries_half_the_heat": 2.3}, "heat_carriers_along_the_worst_direction": {"median_speed_km_per_s": 1.2, "median_lifetime_ps": 9.8, "percent_of_heat_capacity_that_carries_half_the_heat": 0.09}, "frequency_below_which_heat_is_carried_cm-1": {"50%": 47, "90%": 432}, "percent_of_heat_by_frequency_cm-1": {"0 to 100": 68, "100 to 200": 9, "200 to 300": 3, "300 to 400": 8, "400 to 500": 5, "500 to 600": 3, "over 600": 4}, "percent_of_heat_by_branch": {"1": 17, "2": 17, "3": 15, "4": 5, "5": 4, "6": 3, "7 to 60": 38}, "modes_that_carry_the_most_heat": [{"branch": 3, "at": "q = (0, 0, 1/5)", "equivalent_wavevectors": 2, "frequency_cm-1": 24, "speed_km_per_s": 3.5, "lifetime_ps": 24, "percent_of_heat": 6.6}, {"branch": 2, "at": "q = (0, 1/9, 0)", "equivalent_wavevectors": 2, "frequency_cm-1": 18, "speed_km_per_s": 2.6, "lifetime_ps": 22, "percent_of_heat": 3.6}, {"branch": 3, "at": "q = (0, 1/9, 1/5)", "equivalent_wavevectors": 4, "frequency_cm-1": 35, "speed_km_per_s": 3.9, "lifetime_ps": 4.8, "percent_of_heat": 3.0}, {"branch": 1, "at": "q = (1/3, 0, 0)", "equivalent_wavevectors": 2, "frequency_cm-1": 17, "speed_km_per_s": 2.3, "lifetime_ps": 16, "percent_of_heat": 2.9}, {"branch": 1, "at": "q = (0, 1/9, 1/5)", "equivalent_wavevectors": 4, "frequency_cm-1": 18, "speed_km_per_s": 2.1, "lifetime_ps": 13, "percent_of_heat": 2.3}, {"branch": 3, "at": "q = (0, 1/9, 0)", "equivalent_wavevectors": 2, "frequency_cm-1": 31, "speed_km_per_s": 4.2, "lifetime_ps": 5.2, "percent_of_heat": 2.1}, {"branch": 2, "at": "q = (1/3, 0, 0)", "equivalent_wavevectors": 2, "frequency_cm-1": 23, "speed_km_per_s": 2.6, "lifetime_ps": 9.5, "percent_of_heat": 2.1}, {"branch": 2, "at": "q = (0, 1/9, 1/5)", "equivalent_wavevectors": 4, "frequency_cm-1": 23, "speed_km_per_s": 2.3, "lifetime_ps": 9.9, "percent_of_heat": 2.1}], "heat_capacity_weighted_anharmonic_linewidth_percent_of_frequency": 6.7, "that_linewidth_without_four_phonon_scattering_percent": 4.4, "cubic_forces_at_classical_thermal_displacements_percent_of_harmonic": 15, "four_phonon_percent_of_heat_carrying_phonons_scattering": 27, "tunnelling_percent_of_conductivity": 37}, "structure": {"cell": {"a": 12.444, "b": 5.506, "c": 10.126, "beta": 91.77}, "sites": [["Gd", "2a", 0, 0, 0], ["Gd", "4i", 0.2912, 0, 0.1014], ["Gd", "4i", 0.3925, 0, 0.7696], ["Se", "4i", 0.0835, 0, 0.6958], ["Br", "2d", 0, 0.5, 0.5], ["Br", "4i", 0.1796, 0, 0.3623], ["O", "4i", 0.2136, 0, 0.7403], ["O", "8j", 0.0466, 0.2363, 0.7998], ["O", "8j", 0.1463, 0.2533, 0.0579]], "relaxed_in": "r²SCAN", "starting_structure": "a calculated one from the Open Quantum Materials Database"}, "ground_state": {"method": "r²SCAN", "program": "dft", "energy_above_hull_meV_per_atom": 0, "magnetic_order": "antiferromagnetic", "kind_of_order_is_decided_in_this_method": false}, "notes_on_the_results": {"notes": ["The direction of the lowest principal value lies 21° from the normal to a and b.", "The conductivity would be 37% higher without four-phonon scattering, and unchanged in the relaxation-time approximation.", "Our own correction for the longest sound waves, which phono3py's mesh samples poorly, gives 9% of the conductivity.", "The grains' walls are taken to scatter every phonon. The conductivity in grains includes 0.36 W/(m K) of tunnelling, which was calculated again with the walls' scattering added to the modes' widths. The values by axis within one grain include tunnelling.", "Tunnelling isn't calculated again for the mean values without four-phonon scattering and with one isotope of each element, but is held at 0.36 W/(m K).", "By the fitted force constants, the lowest optical mode at Γ is 39 cm⁻¹, moving the atoms mostly along b, with 36% of its kinetic energy on Gd (33% on Gd2), 35% on Br (30% on Br2) and 24% on O (17% on O1); and the lowest mode of the waves that double the cell, at q = (0, 0, 1/2), is 15 cm⁻¹, moving the atoms mostly along a, with 66% of its kinetic energy on Gd (28% on Gd2 and 25% on Gd3), 13% on O and 12% on Se. Under 40 cm⁻¹ the fit can be off by tens of cm⁻¹, and can hide a weak instability. A mode can be low because its atoms are heavy, so these shares needn't show which atom is held most loosely.", "At 300 K its phonons are strongly damped. Heat then also shifts their frequencies, which is left out, and can change the value by a third or more.", "The widths and the four-phonon share may be too high, and the conductivity too low, since the crystal has stiff bonds, with phonons up to 915 cm⁻¹, and where such bonds swing, as in a molecular ion, this method can overstate four-phonon scattering.", "A separate calculation of its harmonic spectrum, by frozen waves, found no imaginary mode at its own wavevectors.", "The remaining notes are on the crystal's structure and ground state.", "The magnetic order is undecided, since the lowest states are too close to rank with confidence."]}, "run_times": {"this_property": ["Drawing of randomly displaced supercells: 2 s on 4 vCPUs (AMD EPYC).", "r²SCAN single point, 40 runs (spin-polarised): from 28 s (120 atoms, 1 k-point) to 3.4 min (200 atoms, 3 k-points) on 16 vCPUs (AMD EPYC), summing to 50 min.", "PBEsol single point, 2 runs (40 atoms, spin-polarised): 11 s (16 k-points) and 32 s (60 k-points) on 16 vCPUs (AMD EPYC).", "PBEsol relaxation (40 atoms, 16 k-points, spin-polarised, 8 steps): 25 s on 16 vCPUs (AMD EPYC).", "PBEsol single point with band energies, 2 runs (40 atoms, 60 k-points, spin-polarised): 38 s (bands at 26 k-points) and 57 s (bands at 44 k-points) on 16 vCPUs (AMD EPYC).", "PBEsol DFPT permittivity and Born charges with their ground state (40 atoms, 36 k-points, further k-points of its own for the field's response, spin-polarised): 2.8 min on 16 vCPUs (AMD EPYC).", "phono3py and FourPhonon, phonon Boltzmann transport with three-phonon scattering and randomly sampled four-phonon processes, after a fit of force constants to given forces (20 atoms, 270 three-phonon q-points): 7.4 min on 16 vCPUs (AMD EPYC).", "Together these used 17 vCPU-hours."]}}